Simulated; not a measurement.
{"formula": "MgS", "space_group": "Fm-3m", "property": "barrier to an ion's migration", "of": {"ion": "Mg", "charge": 2, "mechanism": "vacancy", "path": "the easiest"}, "method": {"name": "r²SCAN in a supercell, on paths from nudged elastic bands in the learned potential PET-MAD", "program": "The DFT code, with UPET 0.3.1 and ASE 3.30 for the paths", "known_error": "For doubly charged ions in crystals without moments we have compared only four barriers with measurements, which plain r²SCAN missed by 0.1 to 0.3 eV, three of them too low."}, "notes": ["The barrier is the least energy, above the lowest form of one isolated vacancy, at which the hops that were found join into an endless path. The energy to make the vacancy, its binding to other defects, and zero-point motion are left out.", "The supercell has 54 atoms and repeats every 11.0 Å, with the crystal's lattice held. The vacancy is made by removing Mg²⁺, against a uniform background charge, so no polaron goes with it.", "The potential's own values, the neighbours at the saddle and the size corrections come from structures that the learned potential PET-MAD relaxed and DFT didn't. The potential was trained on r²SCAN, and has no notion of charge.", "Each energy has its own size correction, for the strain between the defect and its periodic copies, which the potential finds in a cell of 324 atoms. By a sum over point charges, the charge's interaction with its copies makes the barrier too high by about 0.8 eV divided by the static permittivity, which wasn't calculated.", "Fixed settings of the search for hops, unless a run says otherwise: BFGS relaxes the defect's forms to 0.015 eV/Å or for 150 steps, whichever comes first. A band starts with 5 to 9 images between its ends, and has springs of 1 eV/Å² and the improved tangent. FIRE moves it to 0.3 eV/Å or for 25 steps, and then, with its top image climbing and looser limits for the others, to 0.04 eV/Å or for 80 steps. A band that passes a resting place is split there. A top image that hasn't settled is then moved on its own, by BFGS. A hop is given up if its ends relax to other places, if over 0.12 eV/Å is left on its top image, or if an atom jumps over 2.2 Å between images. In a larger cell BFGS relaxes each form and saddle to 0.01 eV/Å or for 110 steps, with a saddle kept from moving along its band. Any band still running 120 minutes into the search is stopped, and so is any relaxation at 180 minutes.", "Fixed settings of DFT's correction of a hop: it takes up to 10 quasi-Newton steps, which start from the potential's force constants and move no atom over 0.2 Å. They end once the next is predicted to change the energy by under 0.02 eV, or 0.06 after the last that is allowed, and that change is added. A saddle whose first forces reach 0.15 eV/Å (rms) is also tested by a step off it, if any step is left.", "The remaining notes are on the crystal's structure and ground state.", "The gap in r²SCAN is typically 20 to 30% too narrow, by our tests."], "caution": "Some of these results are doubtful; see the notes after them.", "values": {"barrier_eV": 1.19, "path_crosses_the_crystal": "in all three directions", "hops_calculated_in_DFT": [{"between": "two Mg sites", "length_Å": 3.68, "direction": "along ⟨110⟩", "saddle_above_the_lowest_form_eV": 1.19}], "neighbours_of_the_moving_ion": {"at_the_limiting_saddle": "4 S at 2.27 to 2.65 Å and 2 Mg at 2.95 Å", "nearest_other_atom_there": "Mg at 3.61 Å", "nearest_S_there_had_they_not_moved": "1.91 to 2.78 Å", "nearest_S_when_it_is_on_its_lattice_site": "6 at 2.60 Å"}, "size_correction_in_the_barrier_eV": -0.12, "by_the_learned_potential_alone": {"barrier_eV": 1.25, "energies_along_the_limiting_hop_without_size_correction_eV": [0.0, 0.25, 0.78, 1.23, 1.38, 1.26, 0.82, 0.27, 0.0], "limiting_hop_bows_by_Å": 0.5}}, "structure": {"cell": {"a": 5.204}, "sites": [["Mg", "4a", 0, 0, 0], ["S", "4b", 0.5, 0.5, 0.5]], "relaxed_in": "r²SCAN", "starting_structure": "a measured one from the Crystallography Open Database"}, "ground_state": {"method": "r²SCAN", "program": "dft", "energy_above_hull_meV_per_atom": 0, "magnetic_order": "none"}, "notes_on_the_results": {"notes": ["For the vacancy and the saddle, DFT's energy is that of a structure which the potential relaxed and DFT didn't, since DFT's forces on it were already small.", "On the potential's vacancy and saddle, r²SCAN found forces of 0.04 eV/Å (rms), so small that the energy to be gained by relaxing was only estimated.", "In the supercell the potential has 1.38 eV for the saddle that limits its own easiest path, and on the same structures, with no atom moved, a second potential, PET-OMat, has 1.14 eV.", "The search follows a limited number of forms and hops, and can miss a lower path. Of 2 candidate hops, 1 was followed to a saddle.", "The remaining notes are on the crystal's structure and ground state.", "Learned potentials relaxed some other structures of this formula and put them higher, and DFT didn't calculate them, so one may still be lower."]}, "run_times": {"this_property": ["The learned potential PET-MAD, relaxations and nudged elastic bands for a vacancy's hops (53 atoms, at least 1 path, minima and saddles relaxed again with 323 atoms): 79 s on 16 vCPUs (AMD EPYC).", "The learned potential PET-MAD, finite-difference Hessian to precondition DFT's steps, 2 runs (53 atoms): 44 s each on 4 vCPUs (AMD EPYC).", "r²SCAN single point, 2 runs (53 atoms, 1 k-point, charged cell): 8 s each on 4 vCPUs (AMD EPYC).", "Together these used 28 vCPU-minutes."]}}